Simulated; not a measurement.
{"property": "how strain changes a point defect's energies", "host": "rock-salt TiN", "formula": "TiN", "defect": "S on a site of Ti", "symbol": "S_Ti", "method": "Plane-wave PAW DFT, in a supercell of 128 sites with 6×6×6 k-points, Methfessel–Paxton smearing of 0.2 eV and the defect's own symmetry, at 0 K and without vibrations, dispersion or spin–orbit coupling. It started on that site and was rattled and relaxed, and no other site was searched. PBEsol relaxed the atoms to 0.005 eV/Å without strain, and to 0.01 at each strain of the series. r²SCAN and RPBE each moved the atoms again, without strain. Each method has its own lattice and elastic constants, and its cutoff's middle is 510 eV in PBEsol, 570 eV in r²SCAN and 510 eV in RPBE. Each relaxed cell was searched for lower electronic states of that symmetry. A strained one starts from the unstrained structure and magnetic order, so another form may come lower under strain. Dipoles come from the stress less the perfect supercell's, averaged over the defect's own symmetry.", "known_error": "On about 4×4×4 k-points the main method (PBEsol, or RPBE in Fe, Co and Ni) missed 63 measured volumes of solutes and vacancies in elemental metals by just over 25% of their mean size on average, with every clear sign right, which narrowly fails a mark that was set beforehand. It was worst in iron and for both vacancies that were checked, whose contractions came out about twice the measured ones. No compound was checked. The series' departures from straight lines depend on the k-mesh, and are unsure.", "definitions": "Strain and stress are positive in tension. The conventional cell's a lies along x and its b in the plane of x and y, and tensors are listed as xx, yy, zz, yz, xz and xy. The elastic dipole is minus the formation energy's slope in the strain, with the atoms' chemical potentials fixed. The relaxation volume is that energy's slope in the pressure, where 1 Å³ is 6.24 meV/GPa. It's the crystal's change of volume at a fixed number of sites. An atom's listed neighbours are only its nearest, and may leave out bonds that are over about a tenth longer. Under biaxial strain the crystal is a film on the named plane with a free face, and under uniaxial stress a bar along the named direction with free sides, both by linear elasticity.", "notes": [], "host_crystal": {"space_group": "Fm-3m", "a_b_c_Å": {"PBEsol": [4.204, 4.204, 4.204], "r²SCAN": [4.232, 4.232, 4.232], "RPBE": [4.274, 4.274, 4.274]}, "volume_per_atom_Å3": {"PBEsol": 9.29, "r²SCAN": 9.47, "RPBE": 9.76}, "bulk_modulus_GPa": {"PBEsol": 301, "r²SCAN": 296, "RPBE": 262}, "elastic_constants_in_PBEsol_GPa": {"C11": 644, "C12": 129, "C44": 173}}, "structure_in_PBEsol": {"point_group_within_0.04_Å": "3m", "in_words": "One S has 3 N at 1.71 Å, and lies 0.37 Å from a site of Ti, which in the perfect crystal has 6 neighbours at a mean 2.10 Å.", "nearest_atoms_Å": ["S 0.00 0.00 0.00", "N 1.69 0.18 0.18", "N -0.18 0.18 -1.69", "N -0.18 -1.69 0.18"]}, "Bader_charges_and_volumes_in_PBEsol": "S +1.42 e and 8.4 Å³; the perfect host's N -1.73 e and 10.8 Å³; the perfect host's Ti +1.73 e and 7.8 Å³", "elastic_dipole_eV": {"PBEsol": [4.5, 4.5, 4.5, 1.3, -1.3, -1.3], "r²SCAN": [6.9, 6.9, 6.9, 1.9, -1.9, -1.9], "RPBE": [6.9, 6.9, 6.9, 1.7, -1.7, -1.7]}, "relaxation_volume_Å3": {"PBEsol": 2.4, "r²SCAN": 3.7, "RPBE": 4.2}, "slopes_of_the_formation_energy": {"meV_per_%_of_biaxial_strain": {"(0 0 1)": {"PBEsol": -72, "r²SCAN": -108, "RPBE": -106}}, "meV_per_%_of_strain_under_uniaxial_stress": {"[1 0 0]": {"PBEsol": -30, "r²SCAN": -44, "RPBE": -43}}}, "agreement_of_the_methods": "Each of the defect's volumes and slopes has 3 methods. Of the 3 that aren't close to zero, they agree on every sign, and their range is a median 33% of the largest size.", "series_in_PBEsol": {"hydrostatic_pressure": {"volume_change_%": [-1.5, 0.0, 1.5], "pressure_GPa": [4.67, 0.0, -4.36], "defect": {"change_in_formation_energy_meV": [61, 0, -75], "mean_distance_from_S_to_its_3_nearest_N_Å": [1.713, 1.712, 1.71]}}, "biaxial_strain_on_(0 0 1)": {"strain_%": [-2.0, -1.0, 0.0, 1.0, 2.0], "stress_GPa": [-16.43, -7.69, 0.0, 6.76, 12.67], "volume_change_per_unit_strain": 1.6, "defect": {"change_in_formation_energy_meV": [90, 60, 0, -85, -197], "mean_distance_from_S_to_its_3_nearest_N_Å": [1.714, 1.713, 1.712, 1.71, 1.707]}}, "uniaxial_stress_along_[1 0 0]": {"strain_%": [-1.0, 0.0, 1.0], "stress_GPa": [-6.35, 0.0, 5.67], "volume_change_per_unit_strain": 0.67, "defect": {"change_in_formation_energy_meV": [26, 0, -35], "mean_distance_from_S_to_its_3_nearest_N_Å": [1.712, 1.712, 1.71]}}}, "run_times": ["PBEsol relaxation, in the DFT code (128 atoms): 92 s on 32 vCPUs (AMD EPYC 9755).", "PBEsol relaxation and search for lower states of the perfect supercell, in the DFT code (128 atoms): 64 s on 32 vCPUs (AMD EPYC).", "PBEsol relaxation and search for lower states, in the DFT code (128 atoms): 475 s on 32 vCPUs (AMD EPYC).", "PBEsol relaxations and searches for lower states under strain of the perfect supercell, in the DFT code, 3 runs (128 atoms): 137 to 483 s each on 32 vCPUs (AMD EPYC).", "PBEsol relaxations and searches for lower states under strain, in the DFT code, 3 runs (128 atoms): 2,174 to 4,248 s each on 32 vCPUs (AMD EPYC, AMD EPYC 9755, Intel Xeon).", "PBEsol relaxations and searches for lower states under strain, in the DFT code, in which at least one calculation stopped for want of memory, 2 runs (128 atoms): 489 to 973 s each on 32 vCPUs (AMD EPYC, Intel Xeon).", "r²SCAN relaxation and search for lower states of the perfect supercell, in the DFT code (128 atoms): 95 s on 32 vCPUs (AMD EPYC).", "r²SCAN relaxation and search for lower states, in the DFT code (128 atoms): 3,150 s on 32 vCPUs (Intel Xeon).", "RPBE relaxation and search for lower states of the perfect supercell, in the DFT code (128 atoms): 60 s on 32 vCPUs (AMD EPYC).", "RPBE relaxation and search for lower states, in the DFT code (128 atoms): 591 s on 32 vCPUs (AMD EPYC)."]}